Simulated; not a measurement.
{"formula": "MgRu2Sb", "space_group": "Fm-3m", "property": "orbital make-up of the electronic states", "method": {"name": "r²SCAN, with Löwdin's projections of the states", "program": "our DFT code", "known_error": "In our tests on 61 crystals, our DFT code and VASP agreed within 0.05 eV on a centre and 1 point on a share nine times in ten, but another choice of orbitals often changes a share by 10 to 60% of itself, and typically moves a centre by 0.1 eV, or by 0.3 for an early metal's d and 0.7 for a metal's p."}, "notes": ["Our DFT code projects the states on free atoms' orbitals, made orthogonal by Löwdin's method, and our own script averages over energy, so counts and shares are approximate.", "A shell's centre is the mean energy of the middle 80% of its filled states, over all its element's atoms, and its marks are the means around their 10% and 90% points. Its count includes its share of the bonds, so a formally empty shell has one too.", "Energies are from the Fermi level, and states are counted down to −12 eV, or −17 for Sb 5s and Sb 5p. A shell may have gaps between its marks, so its centre is a mean and needn't be a level. Weight in a distant band can pull a mark far out, and the centre too.", "Densities of states are of both spins, and are converged to about 5%, except beside narrow peaks and in dips. Those at the Fermi level are averaged over about 0.1 eV, so beside a steep edge they take in its tail.", "The rest of the states lies in shells that aren't named, such as most elements' outer s, or in no orbital, as between the atoms. Most metals' empty p shells aren't projected on, so their neighbours' counts and shares take in part of that weight.", "These states are calculated without spin–orbit coupling, which would split Sb 5p."], "values": {"filled_shells": {"Ru 4d": {"electrons_per_atom": 7.9, "centre_eV": -1.94, "lower_mark_eV": -4.6, "upper_mark_eV": -0.5}, "Sb 5s": {"electrons_per_atom": 1.4, "centre_eV": -10.72, "lower_mark_eV": -11.4, "upper_mark_eV": -7.7}, "Sb 5p": {"electrons_per_atom": 3.3, "centre_eV": -4.73, "lower_mark_eV": -6.3, "upper_mark_eV": -2.4}}, "states_at_the_fermi_level_per_eV_per_atom": 0.35, "mean_states_per_eV_per_atom_in_ranges_from_the_fermi_level": {"−1.5 to 0 eV": 1.32, "−0.3 to 0 eV": 0.72, "0 to 0.3 eV": 0.25, "0 to 1.5 eV": 0.21}, "shares_at_the_fermi_level_percent": {"Ru 4d": 77, "Sb 5p": 9, "Sb 5s": 1, "the rest": 12}, "states_at_the_fermi_level_per_eV_per_atom_of_its_element": {"Ru 4d": 0.53, "Sb 5s": 0.016, "Sb 5p": 0.13}}, "structure": {"cell": {"a": 6.251}, "sites": [["Mg", "4a", 0, 0, 0], ["Ru", "8c", 0.25, 0.25, 0.25], ["Sb", "4b", 0.5, 0.5, 0.5]], "relaxed_in": "r²SCAN", "starting_structure": "a calculated one from the Materials Project"}, "ground_state": {"method": "r²SCAN", "program": "our DFT code", "energy_above_hull_meV_per_atom": 39, "magnetic_order": "none"}, "notes_on_the_results": {"notes": ["Within 1.5 eV of the Fermi level the density of states, per eV and atom and averaged over about 0.1 eV, is highest (1.92) at −0.95 eV. It stays above half of that from −1.93 to −0.33 eV, which reaches beyond those 1.5 eV. Within 1.5 eV of the Fermi level it is lowest (0.13) at +1.00 eV."]}, "run_times": {"this_property": ["Our DFT code, r²SCAN single point with density of states (4 atoms, 10×10×10 k-mesh, 18×18×18 k-mesh for the density of states): 17 s on 4 vCPUs (Intel Xeon)."]}}